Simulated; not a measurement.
{"formula": "Pd2Ga", "space_group": "Pnma", "property": "electric field gradients and quadrupole couplings", "method": {"name": "r²SCAN", "program": "our DFT code", "known_error": "In our tests on 74 crystals, 83 quadrupole couplings of various elements lay typically 10% from the measured ones, and within 25% four times in five, though small ones can be far off."}, "notes": ["The gradients are for atoms at rest. Vzz is the tensor's principal value of largest size. A coupling is the size of eQVzz/h, for the isotope's tabulated quadrupole moment Q (Stone, IAEA, INDC(NDS)-0833, 2021). A site's number counts its element's sites in the structure's order."], "caution": "Some of these results are doubtful; see the notes after them.", "structure": {"cell": {"a": 5.54, "b": 4.055, "c": 7.798}, "sites": [["Pd", "4c", 0.0411, 0.25, 0.2066], ["Pd", "4c", 0.1633, 0.25, 0.5662], ["Ga", "4c", 0.2063, 0.25, 0.8916]], "relaxed_in": "r²SCAN", "starting_structure": "a measured one from the Crystallography Open Database"}, "values": {"sites": {"Pd1": {"Vzz_1e21_V_per_m2": -4.54, "asymmetry": 0.73, "isotope": "105Pd", "quadrupole_coupling_size_MHz": 72.4, "highest_NQR_line_MHz": 20.0}, "Pd2": {"Vzz_1e21_V_per_m2": 2.77, "asymmetry": 0.09, "isotope": "105Pd", "quadrupole_coupling_size_MHz": 44.1, "highest_NQR_line_MHz": 13.2}, "Ga": {"Vzz_1e21_V_per_m2": 5.09, "asymmetry": 0.09, "Vzz_axis": "at 72° to its shortest bond (to Pd)", "isotope": "69Ga", "quadrupole_coupling_size_MHz": 21.0, "highest_NQR_line_MHz": 10.5}}}, "ground_state": {"method": "r²SCAN", "program": "our DFT code", "energy_above_hull_meV_per_atom": 0, "magnetic_order": "none"}, "notes_on_the_results": {"notes": ["Among the atoms of Ga, Vzz lies along 2 different directions.", "By Löwdin's projections, Ga's p orbital along the axis of Vzz holds 0.65 electrons, and the two across it 0.75 each on average. These counts move charge from anions to cations, so they compare only between sites with like neighbours, and to about 0.03 electron. In our tests an imbalance of under 0.2 electron followed the gradient poorly.", "The gradient at Pd1 and Pd2 is what is left of large parts that cancel. In our repeats of gradients over 0.3 × 10²¹ V/m² that passed our other checks, our DFT code's and VASP's sizes differed by over a quarter at 3 of 36 sites of Pd and 12 of 55 of Pt.", "At Pd1 and Pd2, a coarser mesh of k-points may change the gradient by up to a quarter, or by 0.04 × 10²¹ V/m² where it is small.", "The remaining notes are on the crystal's structure and ground state.", "Learned potentials relaxed some other structures of this formula and put them higher, and DFT didn't calculate them, so one may still be lower."]}, "run_times": {"this_property": ["Our DFT code, r²SCAN single point with electric field gradients (12 atoms, 1,056 k-points): 18 s on 16 vCPUs (AMD EPYC).", "Our DFT code, r²SCAN single point with electric field gradients (12 atoms, 490 k-points): 31 s on 4 vCPUs (AMD EPYC).", "Our DFT code, r²SCAN single point (12 atoms, 490 k-points): 52 s on 4 vCPUs (AMD EPYC).", "Together these used 10 vCPU-minutes."]}}